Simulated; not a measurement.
{"formula": "Hf5Ga3", "space_group": "P6_3/mcm", "property": "magnetic moments under pressure", "method": {"name": "r²SCAN, from cells of slightly less and more volume with the shape and atoms relaxed, at 0 K", "program": "dft", "known_error": "In our tests of r²SCAN on three strongly magnetic metals, the net moment's fall with pressure was within 12% of the measured one in two of them, but three times too small in YFe₂, and in 29 crystals whose d ln m/d ln V was 1 or more, another meta-GGA found no magnetic order in half, and typically differed by a factor of two in the rest."}, "notes": ["The values leave out spin–orbit coupling."], "caution": "The crystal's structure or ground state is in some doubt; see the notes after the results.", "structure": {"cell": {"a": 7.961, "c": 5.678}, "sites": [["Hf", "4d", "1/3", "2/3", 0], ["Hf", "6g", 0.2427, 0, 0.25], ["Ga", "6g", 0.6075, 0, 0.25]], "relaxed_in": "r²SCAN", "starting_structure": "a measured one from the Crystallography Open Database"}, "values": {"log_moment_slope_with_log_volume": null, "hydrostatic_bulk_modulus_GPa": 128}, "ground_state": {"method": "r²SCAN", "program": "dft", "energy_above_hull_meV_per_atom": 0, "magnetic_order": "ferromagnetic", "kind_of_order_is_decided_in_this_method": false}, "notes_on_the_results": {"notes": ["With 2% less and more volume (steps of 0.02 in ln V), and the shape and atoms relaxed, in the same magnetic order, the pressure changes by +2.65 and −2.46 GPa, which is a bulk modulus of 128 GPa. Each 1% of volume changes a by 0.30% and c by 0.40%.", "The remaining notes are on the crystal's structure and ground state.", "Learned potentials relaxed some other structures of this formula and put them higher, and DFT didn't calculate them, so one may still be lower.", "The magnetic order is undecided, since the lowest states are too close to rank with confidence. DFT often gives a metal weak moments that the real one lacks, so this one's may not be real.", "A first run with spin–orbit coupling lost most or all of the spin moments, or their order. So the values with the coupling are from a repeat by direct minimisation from larger moments, which ended with a free energy 0.6 meV per atom lower. The first runs, with the coupling and without it, were on the DFT code, and the repeats on 0.2.0."]}, "run_times": {"this_property": ["r²SCAN relaxation in a fixed cell, 5 runs (16 atoms, 441 k-points, spin-polarised): from 46 s (1 step) to 2.5 min (4 steps) on 16 vCPUs, summing to 6.4 min."]}}